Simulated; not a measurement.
{"formula": "Y6RuI10", "space_group": "P-1", "property": "surface energy and band edges", "of": {"face": "(0 1 0)", "termination": "I, with I at 0.77 Å and YI at 1.64 Å beneath it as cut"}, "method": {"name": "r²SCAN+rVV10 on a slab, with HSE06 for the band edges that are marked so", "program": "dft", "known_error": "In our tests on ten faces, ionisation energies were on average 0.4 eV off in HSE06 and 0.8 in r²SCAN, and up to 1.1 and 1.7 too low (MgO), and seven faces' affinities 0.3 and 0.4 eV off on average, and up to 0.9 and 1.2; the surface energy is untested."}, "notes": ["The cut breaks 2.7 Y–I (3.37 Å) bonds per nm², for the two new faces together.", "The slab is bare and stoichiometric. A learned potential (PET-OMat) chose its cut and starting positions, from which r²SCAN+rVV10 relaxed it, with its middle held. A reconstruction may have been missed.", "The values leave out spin–orbit coupling."], "caution": "The crystal's structure or ground state is in some doubt; see the notes after the results.", "values": {"surface_energy_J_per_m2": 0.17, "ionisation_energy_eV": 4.07, "electron_affinity_eV": 3.78, "ionisation_energy_hse06_eV": 4.26, "electron_affinity_hse06_eV": 3.58, "gap_at_face_eV": 0.29, "tensile_surface_stress_averaged_over_directions_N_per_m": 0.0, "outer_atoms_move_out_from_slab_middle_A": {"I": 0.02}}, "structure": {"cell": {"a": 7.628, "b": 9.461, "c": 9.669, "alpha": 107.82, "beta": 97.28, "gamma": 104.98}, "sites": [["Y", "2i", 0.0284, 0.7283, 0.9204], ["Y", "2i", 0.1155, 0.0411, 0.7505], ["Y", "2i", 0.3635, 0.1328, 0.1723], ["Ru", "1a", 0, 0, 0], ["I", "2i", 0.0882, 0.3725, 0.8186], ["I", "2i", 0.2043, 0.7303, 0.6443], ["I", "2i", 0.2721, 0.0919, 0.4682], ["I", "2i", 0.3585, 0.4624, 0.2774], ["I", "2i", 0.4475, 0.8102, 0.0917]], "relaxed_in": "r²SCAN+rVV10", "starting_structure": "a calculated one from the Materials Project", "slab": {"atoms": 51, "thickness_A": 25.6, "surface_cell": {"a": 7.63, "b": 9.67, "gamma": 82.7}}}, "ground_state": {"method": "r²SCAN+rVV10", "program": "dft", "energy_above_hull_meV_per_atom": 0, "magnetic_order": "none"}, "notes_on_the_results": {"notes": ["The band edges in HSE06 rest on its gap for the crystal, of 0.68 eV. In our tests on eight semiconductors of Ru or Ir, HSE06's gaps were 0.3 eV wider than measured on average, and r²SCAN's were the nearer in six.", "The remaining notes are on the crystal's structure and ground state.", "In r²SCAN+rVV10, a gap as narrow as this crystal's is often half the real one, or less."]}, "run_times": {"this_property": ["The learned potential PET-OMat, first guess at the structure, which DFT may not use (17 atoms): 8 s on 4 vCPUs (AMD EPYC).", "The learned potential PET-OMat, screening and relaxations of candidate slabs, 3 runs (at most 128 atoms): from 44 s (1 face) to 4.0 min (20 faces) on 16 vCPUs, summing to 6.6 min.", "r²SCAN+rVV10 relaxation in a fixed cell, 6 runs (cell with vacuum): from 53 s (34 atoms, 9 k-points, 6 steps) to 99 s (51 atoms, 9 k-points, 2 steps) on 16 vCPUs, summing to 7.3 min.", "r²SCAN+rVV10 single point, 12 runs: from 11 s (17 atoms, 56 k-points) to 85 s (51 atoms, 8 k-points, cell with vacuum) on 16 vCPUs, summing to 6.8 min.", "r²SCAN+rVV10 single point with band energies, 4 runs: from 12 s (17 atoms, 36 k-points, bands at 1 k-point) to 1.7 min (51 atoms, 8 k-points, bands at 17 k-points, cell with vacuum) on 16 vCPUs (AMD EPYC), summing to 4.3 min.", "HSE06 single point with band energies (17 atoms, 18 k-points, bands at 6 k-points): 56 s on 32 vCPUs (Intel Xeon).", "HSE06 single point (17 atoms, 18 k-points): 2.6 min on 32 vCPUs (AMD EPYC).", "HSE06 single point with band energies (17 atoms, 18 k-points, bands at 7 k-points): 48 s on 32 vCPUs (AMD EPYC).", "HSE06 single point, 3 runs (34 atoms, 6 k-points, cell with vacuum): 2.3 to 8.1 min each on 16 vCPUs, summing to 13 min.", "Together these used 12 vCPU-hours.", "These runs were for 3 cuts of its faces together."]}}